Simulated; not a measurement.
{"material": "amorphous Hf₂Y₂O₇ on Ga₂AsSb", "family": "amorphous insulators on silicon, germanium and other cubic channels", "design": {"channel": "Ga2AsSb", "host": "Y", "guest": "Hf", "share": 0.5, "nitrogen": 0}, "what": "one periodic stack of amorphous Hf₂Y₂O₇ and Ga₂AsSb(001), with two interfaces", "formula": "Ga48Hf24Y24As20O96Sb20", "method": "A stack is periodic, with two abrupt interfaces on Ga₂AsSb(001), and has no native oxide, interlayer, hydrogen or fixed charge. Both of the channel's faces end in Ga. The insulator has just enough extra anions to take the electrons of the faces' cut bonds. The channel is an unstrained, ordered cell of eight atoms, and not a random alloy. The insulator was melted and quenched between the faces by the learned potential PET-MAD, with every mass set to 25 u, under restraints that keep the channel whole, its back bonds free of anions, the anions apart and the film unpolarised. Then r²SCAN relaxed it for up to about eight steps at one k-point, with the channel's inner planes held, and lined up the two sides by the potentials at their atoms. The insulator's edges are medians over 6 cells of the glass alone, which PET-MAD quenched and r²SCAN relaxed. They are from PBE0 with 1/ε∞ of exact exchange, in one snapshot of PET-MAD's zero-point and 300 K vibrations. The channel's edges are HSE06's at r²SCAN's lattice, with the valence edge raised as spin–orbit coupling raises r²SCAN's. The code is our DFT code, but for the channel's lattice and spin–orbit shift and the glass's ε∞, which are VASP's.", "check_against_measurements": {"summary": "This method failed its check, against internal photoemission from one group on 12 channels and photoemission from seven groups on silicon. Between channels, a change in the insulator's conduction edge over the channel's valence edge was 0.68 eV off (root mean square), where 0.5 was allowed and predicting no change gives 0.70. A change of insulator was 0.69 eV off for electrons, against 0.64, and 0.87 for holes, against 0.92. Without silica, both were about twice as far off as predicting no change. Against internal photoemission, the conduction edges of insulators other than silica lay 0.5 eV too low on silicon, on average, and 0.5 eV too high on germanium. Barriers for holes were 0.7 eV too high on average, and Al₂O₃'s and HfO₂'s on silicon 0.9 to 2.3 eV too high. Nine of the alloy channels weren't compared, SiGe among them. The channel's gap, which the barrier for electrons subtracts, is unchecked, as are the density, the permittivity and the bonds.", "properties": {}}, "caveats": ["The potential feels no long-range field, and it sets where the ions near the interface end up, and so the interface's dipole. Melting eight pairs again in r²SCAN moved their mean barriers by up to 0.7 eV, and the standard errors leave that out.", "A stack has a gap if r²SCAN gives it over 0.3 eV at its one k-point. The others are averaged in, and the mean is unsound if they are the majority.", "By our own rule, a cell is partly crystallised if its cations' strongest Bragg peak is over half a perfect crystal's. Glassy ones have 0.15 to 0.4 of it, and some lie between.", "The hybrid's gaps of these glasses can miss those of real films by about 2 eV either way. Silica's is 9.9 eV against a measured 8.9 (Afanas'ev and Stesmans, 2000)."], "this_stack": {"electron_barrier_ev": 2.52, "hole_barrier_ev": 3.259, "r2scan_gap_at_one_k_point_ev": 1.309}, "mean_of_all_stacks": {"electron_barrier_ev": 2.508, "hole_barrier_ev": 3.271, "percent_with_a_gap": 100.0}, "partly_crystallised": false, "strongest_bragg_peak_of_the_cations": 0.237, "mean_atom_of_the_channel_faces": {"bonds_to_insulator_anions": 2.0, "bonds_to_insulator_cations": 0.062, "bonds_along_the_face": 0.0, "share_with_under_four_bonds": 0.0}, "largest_force_left_ev_angstrom": 0.058, "quench_ps": 13.8, "structure_from_learned_potential": {"lattice_angstrom": [[11.814, 0.0, 0.0], [0.0, 11.814, 0.0], [0.0, 0.0, 31.4]], "sites_fractional": [["Ga", 0.9967, 0.9716, 0.4665], ["Ga", 0.2716, 0.286, 0.4713], ["Ga", 0.9616, 0.4538, 0.4708], ["Ga", 0.2341, 0.7531, 0.4782], ["Ga", 0.5485, 0.0543, 0.4707], ["Ga", 0.7348, 0.2582, 0.4591], ["Ga", 0.4829, 0.4732, 0.4648], ["Ga", 0.759, 0.7965, 0.4792], ["As", 0.1205, 0.3741, 0.4254], ["Sb", 0.3741, 0.1285, 0.4263], ["As", 0.1289, 0.8667, 0.4221], ["Sb", 0.3629, 0.6268, 0.4265], ["As", 0.6159, 0.3767, 0.4158], ["Sb", 0.8784, 0.1199, 0.423], ["As", 0.6294, 0.8894, 0.4266], ["Sb", 0.8607, 0.6272, 0.4318], ["Ga", 0.0114, 0.2482, 0.3768], ["Ga", 0.2416, 0.9994, 0.3771], ["Ga", 0.0038, 0.7406, 0.3788], ["Ga", 0.2362, 0.5015, 0.3771], ["Ga", 0.5042, 0.244, 0.3742], ["Ga", 0.7425, 0.0014, 0.3754], ["Ga", 0.5055, 0.7509, 0.3796], ["Ga", 0.7417, 0.5057, 0.3764], ["As", 0.125, 0.125, 0.3292], ["Sb", 0.375, 0.375, 0.3292], ["As", 0.125, 0.625, 0.3292], ["Sb", 0.375, 0.875, 0.3292], ["As", 0.625, 0.125, 0.3292], ["Sb", 0.875, 0.375, 0.3292], ["As", 0.625, 0.625, 0.3292], ["Sb", 0.875, 0.875, 0.3292], ["Ga", 0.0087, 0.0, 0.2822], ["Ga", 0.2413, 0.25, 0.2822], ["Ga", 0.0087, 0.5, 0.2822], ["Ga", 0.2413, 0.75, 0.2822], ["Ga", 0.5087, 0.0, 0.2822], ["Ga", 0.7413, 0.25, 0.2822], ["Ga", 0.5087, 0.5, 0.2822], ["Ga", 0.7413, 0.75, 0.2822], ["As", 0.125, 0.375, 0.2351], ["Sb", 0.375, 0.125, 0.2351], ["As", 0.125, 0.875, 0.2351], ["Sb", 0.375, 0.625, 0.2351], ["As", 0.625, 0.375, 0.2351], ["Sb", 0.875, 0.125, 0.2351], ["As", 0.625, 0.875, 0.2351], ["Sb", 0.875, 0.625, 0.2351], ["Ga", 0.0087, 0.25, 0.1881], ["Ga", 0.2413, 0.0, 0.1881], ["Ga", 0.0087, 0.75, 0.1881], ["Ga", 0.2413, 0.5, 0.1881], ["Ga", 0.5087, 0.25, 0.1881], ["Ga", 0.7413, 0.0, 0.1881], ["Ga", 0.5087, 0.75, 0.1881], ["Ga", 0.7413, 0.5, 0.1881], ["As", 0.125, 0.125, 0.1411], ["Sb", 0.375, 0.375, 0.1411], ["As", 0.125, 0.625, 0.1411], ["Sb", 0.375, 0.875, 0.1411], ["As", 0.625, 0.125, 0.1411], ["Sb", 0.875, 0.375, 0.1411], ["As", 0.625, 0.625, 0.1411], ["Sb", 0.875, 0.875, 0.1411], ["Ga", 0.0088, 0.0038, 0.0945], ["Ga", 0.2475, 0.2428, 0.0917], ["Ga", 0.0099, 0.506, 0.0945], ["Ga", 0.2457, 0.7429, 0.0955], ["Ga", 0.5084, 0.0068, 0.09], ["Ga", 0.736, 0.2493, 0.0938], ["Ga", 0.5158, 0.4989, 0.0938], ["Ga", 0.7375, 0.7489, 0.0933], ["As", 0.1307, 0.3805, 0.0509], ["Sb", 0.3803, 0.1313, 0.0343], ["As", 0.1362, 0.8767, 0.0529], ["Sb", 0.3904, 0.6306, 0.0477], ["As", 0.6243, 0.3735, 0.0432], ["Sb", 0.8702, 0.1271, 0.0474], ["As", 0.6287, 0.8761, 0.045], ["Sb", 0.8797, 0.6325, 0.0457], ["Ga", 0.9956, 0.2751, 0.0079], ["Ga", 0.2664, 0.959, 0.9978], ["Ga", 0.9967, 0.7972, 0.0041], ["Ga", 0.2648, 0.4889, 0.0066], ["Ga", 0.4831, 0.3004, 0.9844], ["Ga", 0.7785, 0.9674, 0.9993], ["Ga", 0.4916, 0.7788, 0.9954], ["Ga", 0.7852, 0.4598, 0.0035], ["O", 0.7321, 0.4022, 0.662], ["Hf", 0.7366, 0.9343, 0.7818], ["Hf", 0.9631, 0.4894, 0.8264], ["O", 0.2039, 0.38, 0.8829], ["Hf", 0.5851, 0.5237, 0.562], ["Y", 0.9862, 0.3171, 0.9107], ["Hf", 0.1503, 0.3964, 0.7427], ["O", 0.8638, 0.5686, 0.6812], ["O", 0.7549, 0.5424, 0.9539], ["O", 0.0297, 0.9956, 0.6008], ["O", 0.6557, 0.5036, 0.7408], ["O", 0.8625, 0.1824, 0.9044], ["Y", 0.5715, 0.1807, 0.5638], ["O", 0.7395, 0.8904, 0.8424], ["O", 0.9687, 0.1885, 0.5607], ["O", 0.3774, 0.3874, 0.4939], ["Hf", 0.5119, 0.8417, 0.5371], ["O", 0.6801, 0.8203, 0.6527], ["Y", 0.9253, 0.1381, 0.8341], ["O", 0.1793, 0.2737, 0.6088], ["O", 0.3224, 0.6418, 0.8839], ["Y", 0.6317, 0.2073, 0.7758], ["Hf", 0.8029, 0.5111, 0.6219], ["Y", 0.2932, 0.7194, 0.5762], ["O", 0.5826, 0.0731, 0.6277], ["O", 0.5698, 0.28, 0.9372], ["Hf", 0.8696, 0.3257, 0.5525], ["Hf", 0.2217, 0.2334, 0.8479], ["Hf", 0.5365, 0.3484, 0.8572], ["Y", 0.6695, 0.5902, 0.804], ["O", 0.5795, 0.7028, 0.8573], ["O", 0.6391, 0.2206, 0.8503], ["O", 0.4853, 0.9084, 0.6758], ["O", 0.9055, 0.3823, 0.9786], ["O", 0.3433, 0.0868, 0.6881], ["O", 0.909, 0.6427, 0.5944], ["Hf", 0.4886, 0.4627, 0.7403], ["O", 0.4042, 0.1835, 0.6058], ["O", 0.0759, 0.7795, 0.7145], ["O", 0.2795, 0.7412, 0.7977], ["O", 0.4014, 0.8783, 0.8434], ["O", 0.4609, 0.8638, 0.5954], ["Hf", 0.4143, 0.7019, 0.8352], ["Y", 0.6121, 0.5818, 0.9115], ["O", 0.2768, 0.9776, 0.7661], ["O", 0.0846, 0.994, 0.5151], ["O", 0.926, 0.8142, 0.6526], ["O", 0.2205, 0.5709, 0.9575], ["O", 0.5675, 0.7359, 0.9472], ["Y", 0.9324, 0.8186, 0.8467], ["O", 0.8296, 0.9253, 0.5822], ["O", 0.8423, 0.508, 0.7826], ["Y", 0.1793, 0.1086, 0.7375], ["Y", 0.8974, 0.145, 0.713], ["Hf", 0.0599, 0.3326, 0.6459], ["O", 0.1081, 0.4856, 0.7938], ["O", 0.7161, 0.9873, 0.9474], ["O", 0.2357, 0.236, 0.5246], ["O", 0.0877, 0.175, 0.877], ["O", 0.4709, 0.6463, 0.5793], ["Y", 0.5142, 0.7255, 0.6455], ["Hf", 0.0741, 0.5722, 0.5699], ["O", 0.1915, 0.2599, 0.7851], ["Hf", 0.4122, 0.0164, 0.6312], ["O", 0.9973, 0.4627, 0.5291], ["Y", 0.2101, 0.7626, 0.9311], ["O", 0.3561, 0.8401, 0.9759], ["O", 0.9531, 0.3247, 0.8385], ["O", 0.1488, 0.8283, 0.8732], ["O", 0.5507, 0.0193, 0.8935], ["Hf", 0.8799, 0.0886, 0.6042], ["O", 0.0293, 0.7161, 0.9536], ["O", 0.8642, 0.8205, 0.7786], ["O", 0.5197, 0.0079, 0.5273], ["O", 0.9566, 0.5046, 0.8934], ["O", 0.8962, 0.8653, 0.4934], ["O", 0.822, 0.9691, 0.722], ["O", 0.7557, 0.2082, 0.5802], ["Y", 0.4451, 0.983, 0.7384], ["O", 0.4676, 0.4703, 0.8971], ["O", 0.9321, 0.3979, 0.6069], ["O", 0.0769, 0.8637, 0.7935], ["O", 0.1525, 0.5632, 0.7135], ["O", 0.3963, 0.2325, 0.8611], ["O", 0.3169, 0.4279, 0.7264], ["O", 0.4574, 0.5877, 0.6945], ["Hf", 0.2977, 0.5561, 0.6743], ["O", 0.7756, 0.0978, 0.7918], ["Hf", 0.2269, 0.8996, 0.8241], ["O", 0.7804, 0.09, 0.6586], ["O", 0.7438, 0.4452, 0.566], ["O", 0.5105, 0.3223, 0.7016], ["Y", 0.0202, 0.6533, 0.6667], ["O", 0.2361, 0.5419, 0.5613], ["O", 0.6128, 0.8867, 0.7436], ["O", 0.1097, 0.74, 0.6032], ["O", 0.6622, 0.4746, 0.8555], ["O", 0.5971, 0.1033, 0.716], ["O", 0.1041, 0.5111, 0.6312], ["O", 0.4806, 0.5902, 0.7916], ["Hf", 0.6653, 0.9701, 0.6826], ["O", 0.6341, 0.1764, 0.4935], ["Y", 0.1513, 0.1164, 0.5658], ["O", 0.5164, 0.3707, 0.5706], ["O", 0.2563, 0.9775, 0.6075], ["Y", 0.6492, 0.8604, 0.9004], ["O", 0.3593, 0.3974, 0.9703], ["O", 0.8129, 0.72, 0.8976], ["O", 0.1676, 0.9449, 0.9531], ["O", 0.2657, 0.0604, 0.8476], ["Y", 0.0098, 0.8577, 0.5503], ["O", 0.6687, 0.7825, 0.5274], ["O", 0.9201, 0.917, 0.9807], ["Hf", 0.8035, 0.7822, 0.6133], ["O", 0.0002, 0.6559, 0.8267], ["O", 0.9579, 0.9847, 0.8698], ["O", 0.0621, 0.0101, 0.6966], ["O", 0.8468, 0.3426, 0.4883], ["O", 0.7652, 0.2742, 0.7282], ["O", 0.964, 0.1944, 0.649], ["O", 0.1307, 0.7183, 0.5228], ["Y", 0.6836, 0.1494, 0.9138], ["Hf", 0.8116, 0.4425, 0.7217], ["Hf", 0.9835, 0.9047, 0.7415], ["Y", 0.6502, 0.2374, 0.6671], ["Y", 0.1227, 0.6762, 0.7743], ["O", 0.0589, 0.2069, 0.962], ["O", 0.5182, 0.3572, 0.7939], ["O", 0.9877, 0.3772, 0.7138], ["Y", 0.3204, 0.3698, 0.5664], ["O", 0.1713, 0.2697, 0.6959], ["O", 0.5115, 0.0714, 0.7953], ["O", 0.3584, 0.7992, 0.5141], ["Y", 0.3474, 0.2724, 0.6676], ["O", 0.0052, 0.0797, 0.7689], ["O", 0.3126, 0.7075, 0.6468], ["O", 0.6788, 0.6276, 0.6115], ["Hf", 0.3057, 0.4836, 0.9132], ["Y", 0.022, 0.0413, 0.9301], ["Hf", 0.4404, 0.0591, 0.8507], ["O", 0.577, 0.5441, 0.502], ["Y", 0.1221, 0.8981, 0.6471], ["Hf", 0.8988, 0.6183, 0.9325], ["O", 0.3369, 0.4351, 0.6351]]}, "structure_after_r2scan": {"lattice_angstrom": [[11.814, 0.0, 0.0], [0.0, 11.814, 0.0], [0.0, 0.0, 31.4]], "sites_fractional": [["Ga", 0.995, 0.975, 0.4657], ["Ga", 0.2683, 0.2875, 0.4704], ["Ga", 0.9583, 0.4534, 0.4698], ["Ga", 0.2426, 0.7729, 0.4737], ["Ga", 0.5468, 0.0477, 0.4719], ["Ga", 0.7295, 0.2578, 0.459], ["Ga", 0.4801, 0.475, 0.4643], ["Ga", 0.7607, 0.794, 0.4818], ["As", 0.1178, 0.3751, 0.4246], ["Sb", 0.3741, 0.1278, 0.4273], ["As", 0.1274, 0.8749, 0.4194], ["Sb", 0.3615, 0.629, 0.4258], ["As", 0.6129, 0.3776, 0.4154], ["Sb", 0.8755, 0.1222, 0.4235], ["As", 0.6301, 0.8875, 0.4281], ["Sb", 0.86, 0.6277, 0.4321], ["Ga", 0.0103, 0.2472, 0.3765], ["Ga", 0.2436, 0.0035, 0.3761], ["Ga", 0.0039, 0.741, 0.3787], ["Ga", 0.236, 0.5021, 0.3768], ["Ga", 0.5025, 0.2423, 0.3743], ["Ga", 0.7426, 0.0007, 0.3759], ["Ga", 0.5059, 0.7499, 0.3796], ["Ga", 0.7412, 0.5061, 0.3765], ["As", 0.125, 0.125, 0.3292], ["Sb", 0.375, 0.375, 0.3292], ["As", 0.125, 0.625, 0.3292], ["Sb", 0.375, 0.875, 0.3292], ["As", 0.625, 0.125, 0.3292], ["Sb", 0.875, 0.375, 0.3292], ["As", 0.625, 0.625, 0.3292], ["Sb", 0.875, 0.875, 0.3292], ["Ga", 0.0087, 0.0, 0.2822], ["Ga", 0.2413, 0.25, 0.2822], ["Ga", 0.0087, 0.5, 0.2822], ["Ga", 0.2413, 0.75, 0.2822], ["Ga", 0.5087, 0.0, 0.2822], ["Ga", 0.7413, 0.25, 0.2822], ["Ga", 0.5087, 0.5, 0.2822], ["Ga", 0.7413, 0.75, 0.2822], ["As", 0.125, 0.375, 0.2351], ["Sb", 0.375, 0.125, 0.2351], ["As", 0.125, 0.875, 0.2351], ["Sb", 0.375, 0.625, 0.2351], ["As", 0.625, 0.375, 0.2351], ["Sb", 0.875, 0.125, 0.2351], ["As", 0.625, 0.875, 0.2351], ["Sb", 0.875, 0.625, 0.2351], ["Ga", 0.0087, 0.25, 0.1881], ["Ga", 0.2413, 0.0, 0.1881], ["Ga", 0.0087, 0.75, 0.1881], ["Ga", 0.2413, 0.5, 0.1881], ["Ga", 0.5087, 0.25, 0.1881], ["Ga", 0.7413, 0.0, 0.1881], ["Ga", 0.5087, 0.75, 0.1881], ["Ga", 0.7413, 0.5, 0.1881], ["As", 0.125, 0.125, 0.1411], ["Sb", 0.375, 0.375, 0.1411], ["As", 0.125, 0.625, 0.1411], ["Sb", 0.375, 0.875, 0.1411], ["As", 0.625, 0.125, 0.1411], ["Sb", 0.875, 0.375, 0.1411], ["As", 0.625, 0.625, 0.1411], ["Sb", 0.875, 0.875, 0.1411], ["Ga", 0.0081, 0.0033, 0.0946], ["Ga", 0.2485, 0.2415, 0.0918], ["Ga", 0.0116, 0.5042, 0.0948], ["Ga", 0.2455, 0.7424, 0.0959], ["Ga", 0.5096, 0.0063, 0.0899], ["Ga", 0.7362, 0.2476, 0.0936], ["Ga", 0.5168, 0.4974, 0.0938], ["Ga", 0.7383, 0.7469, 0.0937], ["As", 0.129, 0.3758, 0.0507], ["Sb", 0.3794, 0.1282, 0.0338], ["As", 0.1333, 0.8735, 0.0531], ["Sb", 0.3872, 0.6262, 0.0482], ["As", 0.6235, 0.3708, 0.0423], ["Sb", 0.8669, 0.1225, 0.0467], ["As", 0.6271, 0.872, 0.0453], ["Sb", 0.8813, 0.6303, 0.0461], ["Ga", 0.9936, 0.269, 0.0076], ["Ga", 0.264, 0.955, 0.9989], ["Ga", 0.996, 0.7939, 0.0032], ["Ga", 0.2627, 0.4847, 0.0068], ["Ga", 0.4794, 0.297, 0.9833], ["Ga", 0.7765, 0.9599, 0.9987], ["Ga", 0.4863, 0.7739, 0.997], ["Ga", 0.7874, 0.457, 0.0047], ["O", 0.7352, 0.3959, 0.6608], ["Hf", 0.72, 0.9395, 0.7821], ["Hf", 0.9553, 0.4871, 0.8276], ["O", 0.195, 0.3722, 0.8839], ["Hf", 0.5806, 0.5261, 0.5609], ["Y", 0.982, 0.3123, 0.9107], ["Hf", 0.1435, 0.4004, 0.7435], ["O", 0.8575, 0.5688, 0.6821], ["O", 0.752, 0.5412, 0.9563], ["O", 0.0199, 0.0021, 0.5995], ["O", 0.6486, 0.5063, 0.7372], ["O", 0.8524, 0.1818, 0.9027], ["Y", 0.5653, 0.1804, 0.5629], ["O", 0.7177, 0.8876, 0.8419], ["O", 0.9612, 0.196, 0.5598], ["O", 0.3736, 0.3893, 0.4929], ["Hf", 0.5129, 0.8333, 0.5397], ["O", 0.6691, 0.8317, 0.644], ["Y", 0.9205, 0.1355, 0.8347], ["O", 0.1695, 0.2811, 0.6083], ["O", 0.3137, 0.6365, 0.8835], ["Y", 0.6246, 0.2065, 0.7755], ["Hf", 0.7925, 0.5168, 0.6228], ["Y", 0.2801, 0.7159, 0.5709], ["O", 0.5723, 0.0798, 0.6269], ["O", 0.5632, 0.2765, 0.9339], ["Hf", 0.8656, 0.3341, 0.5516], ["Hf", 0.2164, 0.2289, 0.8473], ["Hf", 0.5367, 0.3372, 0.8639], ["Y", 0.6498, 0.549, 0.8081], ["O", 0.5729, 0.6797, 0.8582], ["O", 0.6096, 0.1879, 0.8521], ["O", 0.4757, 0.9091, 0.6742], ["O", 0.9041, 0.377, 0.9784], ["O", 0.3386, 0.0918, 0.688], ["O", 0.8955, 0.6415, 0.5923], ["Hf", 0.4804, 0.4715, 0.7369], ["O", 0.3925, 0.1864, 0.6036], ["O", 0.0573, 0.7877, 0.7142], ["O", 0.2711, 0.737, 0.7983], ["O", 0.4062, 0.8704, 0.8412], ["O", 0.4462, 0.8707, 0.5946], ["Hf", 0.4081, 0.6961, 0.8348], ["Y", 0.6046, 0.5717, 0.9155], ["O", 0.2715, 0.9768, 0.7645], ["O", 0.0803, 0.0024, 0.5142], ["O", 0.916, 0.8182, 0.6428], ["O", 0.2164, 0.5667, 0.9582], ["O", 0.5581, 0.7286, 0.9483], ["Y", 0.9103, 0.8162, 0.8476], ["O", 0.8201, 0.9386, 0.5775], ["O", 0.8282, 0.492, 0.7852], ["Y", 0.1773, 0.1117, 0.7365], ["Y", 0.8916, 0.148, 0.7121], ["Hf", 0.0527, 0.334, 0.6476], ["O", 0.0999, 0.4878, 0.7947], ["O", 0.7114, 0.9734, 0.9467], ["O", 0.2273, 0.2406, 0.5235], ["O", 0.0842, 0.164, 0.8761], ["O", 0.4709, 0.6616, 0.5734], ["Y", 0.501, 0.7308, 0.644], ["Hf", 0.0564, 0.557, 0.5772], ["O", 0.1891, 0.2616, 0.7847], ["Hf", 0.4022, 0.02, 0.6301], ["O", 0.9896, 0.4631, 0.5277], ["Y", 0.209, 0.7604, 0.9318], ["O", 0.3528, 0.837, 0.9768], ["O", 0.9541, 0.3212, 0.8387], ["O", 0.1553, 0.8357, 0.8748], ["O", 0.5337, 0.0096, 0.8988], ["Hf", 0.8688, 0.0942, 0.6017], ["O", 0.0265, 0.7139, 0.9524], ["O", 0.8559, 0.8358, 0.7809], ["O", 0.5256, 0.002, 0.5285], ["O", 0.9513, 0.5022, 0.8939], ["O", 0.8988, 0.8641, 0.4924], ["O", 0.8149, 0.9734, 0.722], ["O", 0.7474, 0.2152, 0.5794], ["Y", 0.4403, 0.9801, 0.7368], ["O", 0.4576, 0.465, 0.8963], ["O", 0.939, 0.4169, 0.6045], ["O", 0.0738, 0.865, 0.7953], ["O", 0.1445, 0.57, 0.7157], ["O", 0.3901, 0.2365, 0.8582], ["O", 0.3091, 0.4295, 0.7247], ["O", 0.4465, 0.5908, 0.6925], ["Hf", 0.2822, 0.5577, 0.6721], ["O", 0.7696, 0.1007, 0.7922], ["Hf", 0.2299, 0.8982, 0.8241], ["O", 0.7742, 0.0913, 0.6575], ["O", 0.7381, 0.4493, 0.5664], ["O", 0.5034, 0.3239, 0.7017], ["Y", 0.006, 0.6628, 0.6673], ["O", 0.2174, 0.54, 0.5603], ["O", 0.6107, 0.8832, 0.7387], ["O", 0.0995, 0.7298, 0.6005], ["O", 0.6678, 0.4521, 0.8658], ["O", 0.5908, 0.1035, 0.715], ["O", 0.1054, 0.5135, 0.638], ["O", 0.4666, 0.5866, 0.7891], ["Hf", 0.6616, 0.9696, 0.6818], ["O", 0.6279, 0.1757, 0.4925], ["Y", 0.1429, 0.1224, 0.5656], ["O", 0.509, 0.3763, 0.5693], ["O", 0.243, 0.9838, 0.6089], ["Y", 0.632, 0.8505, 0.9005], ["O", 0.357, 0.3948, 0.9698], ["O", 0.8052, 0.7165, 0.8992], ["O", 0.1643, 0.9409, 0.9547], ["O", 0.2746, 0.06, 0.8458], ["Y", 0.0124, 0.8599, 0.5485], ["O", 0.682, 0.779, 0.5345], ["O", 0.9189, 0.9141, 0.9803], ["Hf", 0.7876, 0.7893, 0.6037], ["O", 0.9822, 0.6563, 0.8253], ["O", 0.9436, 0.9801, 0.8703], ["O", 0.054, 0.0167, 0.6967], ["O", 0.8406, 0.3447, 0.4878], ["O", 0.7564, 0.2735, 0.7284], ["O", 0.9532, 0.2014, 0.6477], ["O", 0.1455, 0.7497, 0.5189], ["Y", 0.6788, 0.1354, 0.9155], ["Hf", 0.8034, 0.441, 0.7219], ["Hf", 0.9776, 0.9154, 0.7457], ["Y", 0.6424, 0.2373, 0.6666], ["Y", 0.1112, 0.6799, 0.7751], ["O", 0.0537, 0.1999, 0.9611], ["O", 0.543, 0.3725, 0.7986], ["O", 0.981, 0.3755, 0.715], ["Y", 0.3128, 0.3712, 0.5652], ["O", 0.1656, 0.2739, 0.6954], ["O", 0.5229, 0.0517, 0.7941], ["O", 0.3692, 0.8045, 0.5099], ["Y", 0.3408, 0.2769, 0.6667], ["O", 0.0014, 0.0846, 0.7691], ["O", 0.3047, 0.704, 0.6423], ["O", 0.6648, 0.6251, 0.6132], ["Hf", 0.2964, 0.4797, 0.9129], ["Y", 0.0219, 0.034, 0.9292], ["Hf", 0.4502, 0.0651, 0.8505], ["O", 0.5771, 0.5461, 0.5008], ["Y", 0.1042, 0.9046, 0.6464], ["Hf", 0.8938, 0.6158, 0.9334], ["O", 0.3324, 0.4386, 0.6335]]}, "definitions": "The barrier for holes is the channel's valence edge less the insulator's, and that for electrons is the insulator's conduction edge less the channel's. By our own rule, the glass's valence edge passes over one filled level for every 20 anions, which in oxides usually puts it 0.2 to 0.7 eV under the highest, and with nitrogen can put it further. Its conduction edge passes over up to as many empty levels that are spread over fewer than ten atoms.", "run_times": ["r²SCAN and HSE06 on the channel's crystal in our DFT code (8 atoms): 91 s on 16 vCPUs (AMD EPYC).", "melt, quench and vibrations of the glass with PET-MAD, 6 runs (99 atoms): 831 to 927 s each on 4 vCPUs (Intel Xeon).", "r²SCAN relaxation of the glass in our DFT code, 6 runs (99 atoms): 112 to 301 s each on 16 vCPUs (AMD EPYC, Intel Xeon).", "levels of the glass in our DFT code, once with HSE06 and twice with dielectric-dependent PBE0, 6 runs (99 atoms): 342 to 863 s each on 16 vCPUs (AMD EPYC, Intel Xeon).", "melt and quench of the insulator on the channel with PET-MAD, 10 runs (232 atoms): 831 to 1,155 s each on 16 vCPUs (Intel Xeon).", "r²SCAN relaxation of the stack in our DFT code, 10 runs (232 atoms): 315 to 903 s each on 16 vCPUs (AMD EPYC, Intel Xeon)."]}